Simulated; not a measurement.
{"formula": "YAgNiF6", "space_group": "P-31c", "property": "relaxed structure and formation energy", "method": {"name": "r²SCAN+U (U = 2.4 eV on Ni)", "program": "dft", "known_error": "On oxides and halides with a U in our tests, it missed measured formation enthalpies by 0.03 eV per atom and volumes by 1% on average. Its competing phases and elements may have used any of our builds. Put on one zero, their energies agreed within 0.13 meV per atom in nine of ten, but about one magnetic run in fifty ended in another state."}, "notes": ["A learned potential took the relaxation's first steps, and DFT finished it. No distortion of lower symmetry was looked for, except any that an order of spins or orbitals brings, so the crystal may be unstable against one.", "The hull is built from a list of measured and predicted phases of these elements, in the same method. Most of those were relaxed by a learned potential and then loosely by DFT, which in a few left the potential's cell as it was.", "The energies of the metals with a U, and of O₂, F₂ and Cl₂, each have a shift that is fitted to measured formation enthalpies.", "In our tests on fluorides of Cr and Co, the method favoured the metal's higher valence by about 0.2 eV per metal atom, which bears on the energy above the hull.", "The formation energy is relative to fcc Ag, hcp Y (ferromagnetic in r²SCAN, unlike the real metal; the moments lower that metal by about 40 meV per Y atom), Ni's fitted energy and F₂'s fitted energy.", "Our list of phases has no other structure of this formula, so none was compared.", "In our tests on five chlorides and bromides, the gap in r²SCAN with a U was up to 1.5 eV too narrow. We have tested no fluoride, whose gap may be several eV too narrow.", "r²SCAN+U can choose the wrong magnetic order, or give one to a crystal that really has none."], "caution": "Some of these results are doubtful; see the notes after them.", "structure": {"cell": {"a": 5.65, "c": 9.683}, "sites": [["Ag", "2b", 0, 0, 0], ["Y", "2c", "1/3", "2/3", 0.25], ["Ni", "2d", "2/3", "1/3", 0.25], ["F", "12i", 0.0227, 0.3776, 0.6379]], "relaxed_in": "r²SCAN+U (U = 2.4 eV on Ni)", "before_relaxation": {"source": "a calculated one from the Alexandria database", "space_group": "P-31c", "cell": {"a": 5.714, "c": 9.944}, "sites": [["Ag", "2b", 0, 0, 0], ["Y", "2c", "1/3", "2/3", 0.25], ["Ni", "2d", "2/3", "1/3", 0.25], ["F", "12i", 0.0219, 0.378, 0.6396]]}}, "values": {"formation_energy_eV_per_atom": -2.917, "energy_above_hull_meV_per_atom": 120, "band_gap_eV": 3.28, "gap_is_direct": false, "least_direct_gap_eV": 3.3, "density_g_per_cm3": 4.58, "volume_Å3_per_atom": 14.87, "magnetic_order": "antiferromagnetic", "kind_of_order_is_decided_in_this_method": false, "net_moment_μB_per_formula_unit": 0.0, "dimensions_of_bonding": 3, "is_polar": false, "nearest_neighbours_Å": {"Ni–F": 2.01, "Y–F": 2.19, "Ag–F": 2.47}, "neighbours": {"Ag": "6 F at 2.47 Å [AgF₆ octahedron, angles 87 to 93°]", "Y": "6 F at 2.19 Å [YF₆ octahedron, angles 74 to 98°]", "Ni": "6 F at 2.01 Å [NiF₆ octahedron, angles 82 to 94°]", "F": "1 Ni at 2.01 Å, 1 Y at 2.19 Å and 1 Ag at 2.47 Å"}, "shortest_distances_of_other_pairs_Å": {"Y–Ni": 3.26}, "lowest_mixture_of_other_formulas": [{"formula": "AgNiF3", "space_group": "I4/mcm", "share_of_atoms": 0.556, "formation_energy_eV_per_atom": -1.866, "structure_is_from": "our own calculations"}, {"formula": "YF3", "space_group": "Pnma", "share_of_atoms": 0.444, "formation_energy_eV_per_atom": -4.502, "structure_is_from": "the Materials Project"}], "energy_above_that_mixture_meV_per_atom": 120}, "notes_on_the_results": {"notes": ["The lowest orders that were compared lie within 1 meV per magnetic atom of each other, so in this method the crystal would order only below about 10 K, if at all, unless other pairs of spins couple more strongly.", "Through its 6 F, Ag shares corners with 6 Y and 6 Ni. Through its 6 F, Y shares edges with 3 Ni, and corners with 6 Ag. Through its 6 F, Ni shares edges with 3 Y, and corners with 6 Ag.", "The magnetic order is undecided, since the lowest states are too close to rank with confidence.", "The gap depends on the order: in r²SCAN+U and on the same k-points, another state, with a net moment of 2.0 μB per formula unit, has a gap that is 0.06 eV narrower.", "Occupations of the d shells' natural orbitals, out of 1 for each spin, with U = 2.4 eV on Ni: Ni, majority 1.00 × 5 and minority 1.00 × 3, 0.10 × 2.", "The band gap is indirect, from a point near k = (0.33, 0.31, 0.35) to Γ. The least direct gap lies at Γ. Here k is in the reciprocal axes of the conventional cell."]}, "run_times": {"relaxation_and_ground_state": ["The learned potential PET-OMat, first guess at the structure, which DFT may not use (18 atoms): 11 s on 4 vCPUs (AMD EPYC).", "r²SCAN+U single point, 5 runs (18 atoms): from 8 s (48 k-points, light settings) to 18 s (48 k-points, spin-polarised, light settings) on 4 vCPUs (AMD EPYC), summing to 73 s.", "r²SCAN+U single point, 6 runs (spin-polarised): from 11 s (18 atoms, 196 k-points) to 19 s (36 atoms, 32 k-points, light settings) on 16 vCPUs (AMD EPYC), summing to 91 s.", "r²SCAN+U relaxation (18 atoms, 48 k-points, spin-polarised, 7 steps): 15 s on 16 vCPUs (AMD EPYC).", "r²SCAN+U single point with band energies, 3 runs (18 atoms, 196 k-points, spin-polarised): from 24 s (bands at 39 k-points) to 28 s (bands at 52 k-points) on 16 vCPUs (AMD EPYC), summing to 76 s.", "Together these used 54 vCPU-minutes."]}}